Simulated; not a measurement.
{"material": "amorphous Sc₀.₉Lu₀.₁O₁.₅ on monolayer WS₂", "family": "amorphous insulators on monolayer channels", "design": {"channel": "WS2", "host": "Sc", "guest": "Lu", "share": 0.1, "nitrogen": 0}, "what": "one periodic stack of amorphous Sc₀.₉Lu₀.₁O₁.₅ and monolayer WS₂, with two interfaces", "formula": "Lu5Sc43W12H8O76S24", "method": "A stack is periodic, with one perfect trigonal prismatic sheet of 12 formula units between the two faces of a film of the insulator. The film was melted and quenched alone by the learned potential PET-MAD, with every mass set to 25 u, and four hydrogens on each face, which extra anions balance (two H₂O in an oxide). Restraints kept it within 21 Å, the anions apart, and each hydrogen on an anion near its face. That potential, with D3's dispersion, laid the sheet on the film and set the stack's height. Then r²SCAN+rVV10 relaxed its atoms for up to about eight steps at Γ, and r²SCAN at one other k-point lined up the sheet and the film's middle by the potentials at their atoms. The insulator's edges are medians over 6 cells of the glass alone, which PET-MAD quenched and r²SCAN relaxed. They are from PBE0 with 1/ε∞ of exact exchange, in one snapshot of PET-MAD's zero-point and 300 K vibrations. The sheet is cut from the 2H crystal, as r²SCAN+rVV10 relaxes that. Its edges are the free sheet's in HSE06, each moved as spin–orbit coupling moves r²SCAN's. The code is our DFT code, but for the crystal, the spin–orbit shifts and the glass's ε∞, which are VASP's.", "check_against_measurements": {"summary": "This method failed its check, against 20 barriers for holes by photoemission on MoS₂ and WS₂ of one or more layers. A change of insulator was 1.31 eV off (root mean square), where 0.5 was allowed and predicting no change gives 1.28. The values were 1.0 eV off, and the worst, one each of TiO₂ and ZnO, 2.5 eV. Three changes of channel on silica were 0.95 eV off, against 0.57. Six conduction edges by internal photoemission were from 0.4 eV too low to 1.4 eV too high. These figures are from before hydrogen was tethered to the anions in the melt. The channel's gap, which the barrier for electrons subtracts, is unchecked, as are the density, the permittivity and the bonds.", "properties": {}}, "caveats": ["The barriers rest on the dipoles of the film's faces, which the potential and the assumed amount of hydrogen set, and the standard errors leave that out. The potential feels no long-range field, and nothing keeps a film unpolarised. So a stack's barriers are for the film's middle, between faces whose own can differ by 2 eV. An insulator that is grown on a sheet may meet it quite differently, and its screening of the sheet's gap isn't included.", "A stack has a gap if r²SCAN gives it over 0.3 eV at its one k-point. The others are averaged in, and the mean is unsound if they are the majority.", "By our own rule, a cell is partly crystallised if its cations' strongest Bragg peak is over half a perfect crystal's. Glassy ones have 0.15 to 0.4 of it, and some lie between.", "The hybrid's gaps of these glasses can miss those of real films by about 2 eV either way. Silica's is 9.9 eV against a measured 8.9 (Afanas'ev and Stesmans, 2000).", "The quick quench leaves defects in some films, such as molecules of water, or silicon with under four anions."], "this_stack": {"electron_barrier_ev": 2.201, "hole_barrier_ev": 1.603, "r2scan_gap_at_one_k_point_ev": 2.402}, "mean_of_all_stacks": {"electron_barrier_ev": 2.48, "hole_barrier_ev": 1.322, "percent_with_a_gap": 93.75}, "partly_crystallised": false, "strongest_bragg_peak_of_the_cations": 0.248, "closest_pair_across_without_hydrogen": {"atoms": "S–O", "angstrom": 2.89}, "hydrogens_on_no_anion": 0, "oxygens_with_two_or_more_hydrogens": 0, "quench_ps": 14.1, "structure_from_learned_potential": {"lattice_angstrom": [[10.97, 0.0, 0.0], [-5.485, 9.5, 0.0], [0.0, 0.0, 24.554]], "sites_fractional": [["W", 0.1549, 0.6424, 0.0553], ["S", 0.8205, 0.3075, 0.9919], ["S", 0.8225, 0.31, 0.1187], ["W", 0.3214, 0.9758, 0.0556], ["S", 0.9887, 0.6427, 0.9912], ["S", 0.9884, 0.6435, 0.1182], ["W", 0.1555, 0.1438, 0.0546], ["S", 0.8222, 0.8089, 0.9905], ["S", 0.8223, 0.8095, 0.118], ["W", 0.3221, 0.4759, 0.0551], ["S", 0.9889, 0.1432, 0.9908], ["S", 0.9882, 0.1427, 0.1183], ["W", 0.489, 0.8086, 0.0547], ["S", 0.1551, 0.4759, 0.9915], ["S", 0.1547, 0.476, 0.1185], ["W", 0.4884, 0.3109, 0.0558], ["S", 0.1566, 0.977, 0.991], ["S", 0.1542, 0.9768, 0.1178], ["W", 0.6552, 0.6428, 0.0546], ["S", 0.3228, 0.3101, 0.9913], ["S", 0.3212, 0.3098, 0.1191], ["W", 0.8228, 0.976, 0.0545], ["S", 0.4878, 0.6415, 0.9912], ["S", 0.4892, 0.6434, 0.1184], ["W", 0.6557, 0.1422, 0.0558], ["S", 0.3207, 0.8085, 0.9926], ["S", 0.3231, 0.8088, 0.1183], ["W", 0.8217, 0.4755, 0.0547], ["S", 0.4891, 0.1444, 0.9935], ["S", 0.4883, 0.1426, 0.1195], ["W", 0.9888, 0.81, 0.0544], ["S", 0.6554, 0.4758, 0.9913], ["S", 0.6568, 0.478, 0.1186], ["W", 0.9879, 0.3085, 0.0549], ["S", 0.6554, 0.9757, 0.9913], ["S", 0.6554, 0.9749, 0.1185], ["Sc", 0.9237, 0.1807, 0.7158], ["O", 0.2335, 0.223, 0.6031], ["O", 0.3816, 0.3718, 0.8125], ["Sc", 0.2199, 0.7626, 0.6276], ["Sc", 0.981, 0.6822, 0.7099], ["O", 0.6762, 0.3263, 0.3199], ["Sc", 0.995, 0.6252, 0.8581], ["Sc", 0.6967, 0.3576, 0.7065], ["O", 0.695, 0.869, 0.3176], ["O", 0.2845, 0.7302, 0.4548], ["Sc", 0.3132, 0.3298, 0.6736], ["O", 0.2702, 0.1537, 0.719], ["Sc", 0.7113, 0.0799, 0.5196], ["O", 0.7833, 0.0859, 0.5932], ["O", 0.6803, 0.297, 0.625], ["O", 0.2055, 0.9443, 0.6468], ["Sc", 0.909, 0.3987, 0.4588], ["O", 0.3904, 0.5749, 0.3842], ["O", 0.5006, 0.3674, 0.4905], ["O", 0.9042, 0.1043, 0.4962], ["O", 0.9642, 0.7821, 0.3369], ["O", 0.2802, 0.7302, 0.3319], ["O", 0.9717, 0.5614, 0.7816], ["O", 0.2688, 0.9817, 0.3269], ["Sc", 0.3392, 0.1784, 0.4511], ["O", 0.1983, 0.6636, 0.8753], ["O", 0.7361, 0.5109, 0.5532], ["O", 0.9118, 0.7414, 0.4833], ["O", 0.1722, 0.6757, 0.7034], ["O", 0.3079, 0.6906, 0.578], ["O", 0.9859, 0.5698, 0.2792], ["Sc", 0.785, 0.7897, 0.3644], ["O", 0.0755, 0.378, 0.5749], ["O", 0.4825, 0.0712, 0.4476], ["Sc", 0.4497, 0.2572, 0.7753], ["Sc", 0.7988, 0.9223, 0.6286], ["Sc", 0.2012, 0.0278, 0.5745], ["O", 0.2409, 0.517, 0.8066], ["O", 0.6582, 0.3173, 0.7888], ["Sc", 0.8145, 0.3117, 0.8276], ["O", 0.9997, 0.9654, 0.5578], ["O", 0.5631, 0.7263, 0.8683], ["Sc", 0.1079, 0.9765, 0.3738], ["O", 0.9726, 0.301, 0.7887], ["Sc", 0.359, 0.3688, 0.5437], ["O", 0.894, 0.8177, 0.6587], ["O", 0.4707, 0.5773, 0.2834], ["Sc", 0.6135, 0.595, 0.6842], ["Lu", 0.5058, 0.6996, 0.577], ["O", 0.1007, 0.8398, 0.8609], ["Sc", 0.1817, 0.5453, 0.3853], ["Sc", 0.5922, 0.9101, 0.8579], ["O", 0.4574, 0.2611, 0.3793], ["O", 0.1708, 0.3588, 0.7141], ["O", 0.124, 0.1514, 0.8568], ["O", 0.7914, 0.1931, 0.4136], ["O", 0.7712, 0.2879, 0.5208], ["Sc", 0.1569, 0.2845, 0.8006], ["Sc", 0.0654, 0.0009, 0.6938], ["O", 0.6826, 0.747, 0.4435], ["Sc", 0.4654, 0.4559, 0.3417], ["O", 0.7339, 0.7864, 0.5581], ["Sc", 0.0904, 0.7332, 0.4689], ["Sc", 0.3698, 0.9161, 0.3864], ["Sc", 0.1111, 0.9968, 0.8157], ["O", 0.9237, 0.9761, 0.4041], ["O", 0.5449, 0.0608, 0.3386], ["Sc", 0.1911, 0.5372, 0.5232], ["Sc", 0.8581, 0.8972, 0.4888], ["O", 0.5202, 0.1474, 0.7071], ["O", 0.2046, 0.9355, 0.4334], ["Sc", 0.6982, 0.0231, 0.3629], ["O", 0.1876, 0.8435, 0.544], ["O", 0.2023, 0.8403, 0.2212], ["O", 0.9998, 0.6344, 0.6254], ["O", 0.3959, 0.3056, 0.2751], ["Sc", 0.3025, 0.8792, 0.8438], ["O", 0.0133, 0.5539, 0.5166], ["Sc", 0.5951, 0.2823, 0.5499], ["Sc", 0.0571, 0.2105, 0.4315], ["O", 0.4248, 0.8936, 0.6693], ["Lu", 0.8372, 0.5294, 0.3451], ["Sc", 0.3264, 0.9877, 0.7168], ["O", 0.4658, 0.973, 0.8942], ["O", 0.9832, 0.1048, 0.6514], ["O", 0.8715, 0.4418, 0.8864], ["O", 0.4539, 0.4951, 0.6163], ["O", 0.9028, 0.3596, 0.6886], ["O", 0.5406, 0.0648, 0.5668], ["O", 0.3261, 0.0462, 0.803], ["O", 0.4536, 0.863, 0.7948], ["Sc", 0.4631, 0.1806, 0.3058], ["Sc", 0.0916, 0.4874, 0.739], ["O", 0.0826, 0.3424, 0.3546], ["Sc", 0.481, 0.7171, 0.4506], ["O", 0.6044, 0.7737, 0.6531], ["O", 0.5077, 0.3926, 0.7085], ["Sc", 0.5366, 0.8397, 0.7204], ["Sc", 0.6087, 0.085, 0.645], ["Lu", 0.8979, 0.721, 0.5771], ["O", 0.0075, 0.0746, 0.7594], ["O", 0.0193, 0.5807, 0.4018], ["O", 0.1933, 0.2315, 0.497], ["Sc", 0.4705, 0.7271, 0.3202], ["O", 0.5452, 0.6643, 0.7471], ["O", 0.3721, 0.1318, 0.5314], ["Sc", 0.1408, 0.7775, 0.2921], ["O", 0.1966, 0.1756, 0.3941], ["O", 0.5494, 0.87, 0.5099], ["O", 0.7733, 0.5624, 0.6996], ["O", 0.7563, 0.4315, 0.4276], ["O", 0.6717, 0.5774, 0.3645], ["Lu", 0.9033, 0.4181, 0.5975], ["Sc", 0.0286, 0.1765, 0.5692], ["O", 0.0887, 0.8695, 0.7464], ["O", 0.7694, 0.1025, 0.8538], ["O", 0.7164, 0.0233, 0.7032], ["Sc", 0.4527, 0.5781, 0.8157], ["Sc", 0.6295, 0.2372, 0.3985], ["O", 0.5273, 0.8616, 0.3927], ["Lu", 0.6929, 0.5588, 0.4712], ["Sc", 0.3925, 0.9351, 0.5139], ["O", 0.3919, 0.5538, 0.5095], ["O", 0.1027, 0.4125, 0.4529], ["H", 0.9754, 0.5171, 0.2466], ["H", 0.4014, 0.3624, 0.2443], ["H", 0.1018, 0.315, 0.32], ["H", 0.1967, 0.8997, 0.1937], ["H", 0.2141, 0.6369, 0.9109], ["H", 0.4834, 0.0434, 0.9217], ["H", 0.8622, 0.1121, 0.8535], ["H", 0.2177, 0.5658, 0.8357]]}, "structure_after_r2scan": {"lattice_angstrom": [[10.97, 0.0, 0.0], [-5.485, 9.5, 0.0], [0.0, 0.0, 24.554]], "sites_fractional": [["W", 0.1556, 0.6416, 0.06], ["S", 0.8219, 0.3074, 0.9956], ["S", 0.8231, 0.309, 0.1237], ["W", 0.3223, 0.9747, 0.0596], ["S", 0.9896, 0.642, 0.9954], ["S", 0.9886, 0.6418, 0.1233], ["W", 0.1565, 0.1434, 0.0585], ["S", 0.823, 0.8085, 0.995], ["S", 0.8232, 0.8087, 0.1231], ["W", 0.3233, 0.4758, 0.0595], ["S", 0.9893, 0.1425, 0.9948], ["S", 0.9899, 0.142, 0.123], ["W", 0.4896, 0.8077, 0.0592], ["S", 0.1559, 0.4752, 0.9957], ["S", 0.1557, 0.4747, 0.1235], ["W", 0.4897, 0.3101, 0.0597], ["S", 0.1568, 0.9759, 0.9949], ["S", 0.1556, 0.9775, 0.1221], ["W", 0.6563, 0.642, 0.0592], ["S", 0.3237, 0.3101, 0.9951], ["S", 0.3224, 0.309, 0.1233], ["W", 0.8237, 0.9754, 0.0592], ["S", 0.4892, 0.6411, 0.9953], ["S", 0.49, 0.642, 0.1235], ["W", 0.6569, 0.1419, 0.0599], ["S", 0.3212, 0.8067, 0.9964], ["S", 0.3242, 0.8081, 0.1232], ["W", 0.8225, 0.4747, 0.0591], ["S", 0.49, 0.1434, 0.9968], ["S", 0.4892, 0.1421, 0.1236], ["W", 0.9896, 0.8089, 0.0591], ["S", 0.6563, 0.4754, 0.9952], ["S", 0.6567, 0.476, 0.1234], ["W", 0.9886, 0.308, 0.0593], ["S", 0.6569, 0.975, 0.9955], ["S", 0.6566, 0.9743, 0.1233], ["Sc", 0.9227, 0.1803, 0.7147], ["O", 0.2315, 0.223, 0.6022], ["O", 0.3805, 0.3733, 0.8095], ["Sc", 0.2227, 0.7655, 0.628], ["Sc", 0.9807, 0.684, 0.7086], ["O", 0.6737, 0.3237, 0.3201], ["Sc", 0.9971, 0.628, 0.8568], ["Sc", 0.6961, 0.357, 0.705], ["O", 0.6904, 0.8676, 0.3153], ["O", 0.285, 0.7337, 0.4539], ["Sc", 0.3123, 0.3301, 0.6731], ["O", 0.2704, 0.1544, 0.7184], ["Sc", 0.7102, 0.0789, 0.5169], ["O", 0.7874, 0.0837, 0.5904], ["O", 0.6785, 0.2922, 0.6239], ["O", 0.2093, 0.9461, 0.6458], ["Sc", 0.9078, 0.401, 0.4568], ["O", 0.3899, 0.5745, 0.383], ["O", 0.4989, 0.3642, 0.4945], ["O", 0.903, 0.1039, 0.4936], ["O", 0.9647, 0.782, 0.3357], ["O", 0.2799, 0.7308, 0.3319], ["O", 0.9697, 0.5587, 0.7814], ["O", 0.2675, 0.9805, 0.3247], ["Sc", 0.3344, 0.1749, 0.451], ["O", 0.2002, 0.6661, 0.8738], ["O", 0.7474, 0.509, 0.5543], ["O", 0.9122, 0.7428, 0.48], ["O", 0.1749, 0.6813, 0.7043], ["O", 0.3169, 0.7134, 0.5715], ["O", 0.9878, 0.5637, 0.2801], ["Sc", 0.783, 0.7879, 0.361], ["O", 0.0778, 0.3829, 0.572], ["O", 0.4839, 0.0677, 0.4484], ["Sc", 0.4499, 0.2573, 0.7739], ["Sc", 0.8102, 0.9168, 0.6217], ["Sc", 0.1964, 0.0277, 0.5735], ["O", 0.2413, 0.5191, 0.8044], ["O", 0.6585, 0.3174, 0.7872], ["Sc", 0.8172, 0.3188, 0.8264], ["O", 0.9907, 0.9653, 0.5571], ["O", 0.5652, 0.7289, 0.8662], ["Sc", 0.1076, 0.9798, 0.3706], ["O", 0.9725, 0.3021, 0.7878], ["Sc", 0.3536, 0.3716, 0.5434], ["O", 0.9055, 0.8173, 0.6555], ["O", 0.4503, 0.5687, 0.2805], ["Sc", 0.6135, 0.594, 0.6816], ["Lu", 0.509, 0.7046, 0.5755], ["O", 0.1036, 0.8423, 0.8612], ["Sc", 0.1806, 0.5435, 0.3829], ["Sc", 0.5947, 0.9125, 0.8561], ["O", 0.4556, 0.2601, 0.3802], ["O", 0.1686, 0.3581, 0.7126], ["O", 0.1238, 0.1529, 0.8569], ["O", 0.7929, 0.1965, 0.4118], ["O", 0.7682, 0.2861, 0.5182], ["Sc", 0.1553, 0.2851, 0.8], ["Sc", 0.0674, 0.0025, 0.6941], ["O", 0.681, 0.74, 0.44], ["Sc", 0.4597, 0.4542, 0.3388], ["O", 0.7311, 0.7706, 0.5536], ["Sc", 0.0881, 0.7345, 0.4644], ["Sc", 0.3709, 0.9164, 0.3863], ["Sc", 0.1118, 0.9976, 0.8159], ["O", 0.92, 0.9762, 0.4013], ["O", 0.5438, 0.0618, 0.3397], ["Sc", 0.1915, 0.5451, 0.5208], ["Sc", 0.8541, 0.8944, 0.4859], ["O", 0.5187, 0.1472, 0.7059], ["O", 0.2041, 0.9384, 0.4309], ["Sc", 0.6987, 0.0236, 0.3615], ["O", 0.1711, 0.8392, 0.5428], ["O", 0.1845, 0.8306, 0.2192], ["O", 0.0053, 0.6316, 0.6253], ["O", 0.3954, 0.3013, 0.2731], ["Sc", 0.3047, 0.8805, 0.843], ["O", 0.0114, 0.5573, 0.5143], ["Sc", 0.5907, 0.2742, 0.5497], ["Sc", 0.0551, 0.211, 0.4301], ["O", 0.4271, 0.8923, 0.6688], ["Lu", 0.8321, 0.5267, 0.3433], ["Sc", 0.3282, 0.9868, 0.7165], ["O", 0.4633, 0.9644, 0.8966], ["O", 0.9823, 0.1019, 0.6505], ["O", 0.8721, 0.4472, 0.8866], ["O", 0.4501, 0.4984, 0.6156], ["O", 0.9031, 0.3608, 0.6872], ["O", 0.5408, 0.0604, 0.5661], ["O", 0.3273, 0.0472, 0.8026], ["O", 0.456, 0.8655, 0.7939], ["Sc", 0.4628, 0.18, 0.3064], ["Sc", 0.0906, 0.4875, 0.7375], ["O", 0.0823, 0.341, 0.353], ["Sc", 0.483, 0.7165, 0.4484], ["O", 0.6153, 0.7808, 0.6508], ["O", 0.5088, 0.392, 0.706], ["Sc", 0.5414, 0.8415, 0.7195], ["Sc", 0.61, 0.0825, 0.6444], ["Lu", 0.9147, 0.7216, 0.5731], ["O", 0.0092, 0.0774, 0.7589], ["O", 0.0184, 0.5801, 0.3998], ["O", 0.1916, 0.2285, 0.496], ["Sc", 0.468, 0.7265, 0.3179], ["O", 0.5433, 0.6626, 0.7443], ["O", 0.3667, 0.1192, 0.5302], ["Sc", 0.137, 0.7739, 0.293], ["O", 0.1954, 0.1767, 0.3928], ["O", 0.5561, 0.8693, 0.5077], ["O", 0.7736, 0.5627, 0.6988], ["O", 0.7531, 0.4362, 0.4269], ["O", 0.6673, 0.578, 0.3543], ["Lu", 0.8998, 0.4183, 0.5952], ["Sc", 0.0238, 0.1778, 0.5679], ["O", 0.0877, 0.8703, 0.7466], ["O", 0.7681, 0.1089, 0.8548], ["O", 0.7149, 0.0301, 0.705], ["Sc", 0.4522, 0.5791, 0.8136], ["Sc", 0.6276, 0.2371, 0.3995], ["O", 0.5279, 0.8618, 0.3916], ["Lu", 0.6922, 0.5582, 0.4759], ["Sc", 0.3869, 0.9259, 0.5154], ["O", 0.3899, 0.5557, 0.5086], ["O", 0.1032, 0.4153, 0.4517], ["H", 0.9758, 0.5167, 0.2459], ["H", 0.3957, 0.3589, 0.2434], ["H", 0.1048, 0.3148, 0.3186], ["H", 0.2088, 0.9215, 0.2049], ["H", 0.2205, 0.6416, 0.909], ["H", 0.4905, 0.0453, 0.9198], ["H", 0.8618, 0.1205, 0.8544], ["H", 0.2195, 0.5689, 0.8334]]}, "definitions": "The barrier for holes is the channel's valence edge less the insulator's, and that for electrons is the insulator's conduction edge less the channel's. By our own rule, the glass's valence edge passes over one filled level for every 20 anions, which in oxides usually puts it 0.2 to 0.7 eV under the highest, and with nitrogen can put it further. Its conduction edge passes over up to as many empty levels that are spread over fewer than ten atoms.", "run_times": ["r²SCAN and HSE06 on the channel in our DFT code, 2 runs (3 to 12 atoms): 22 to 28 s each on 16 vCPUs (AMD EPYC, Intel Xeon).", "melt, quench and vibrations of the glass with PET-MAD, 6 runs (105 atoms): 1,965 to 2,564 s each on 4 vCPUs (AMD EPYC).", "r²SCAN relaxation of the glass in our DFT code, 6 runs (105 atoms): 115 to 315 s each on 16 vCPUs (AMD EPYC).", "levels of the glass in our DFT code, once with HSE06 and twice with dielectric-dependent PBE0, 6 runs (105 atoms): 266 to 938 s each on 16 vCPUs (AMD EPYC, Intel Xeon).", "melt and quench of the film with PET-MAD, 16 runs (132 atoms): 1,989 to 4,510 s each on 4 vCPUs (AMD EPYC).", "relaxation of the sheet on the film with PET-MAD and D3, 16 runs (168 atoms): 335 to 875 s each on 4 vCPUs (AMD EPYC, Intel Xeon).", "r²SCAN+rVV10 relaxation of the stack in our DFT code, 16 runs (168 atoms): 76 to 1,269 s each on 16 vCPUs (AMD EPYC, Intel Xeon)."]}